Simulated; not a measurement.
{"formula": "Sr3La3Si4", "space_group": "Amm2", "property": "plasma frequency and Fermi velocity", "method": {"name": "r²SCAN", "program": "The DFT code and BoltzTraP2 26.3.1", "known_error": "In our tests on 28 metals, its plasma frequencies missed the measured ones by 13% in the median and were mostly too high, most of all in the magnets Fe and FeSn, at 1.7 and 2.6 times the measured."}, "notes": ["BoltzTraP2 interpolated the bands from 1134 irreducible k-points. The sums over the Fermi surface are at 300 K, without spin–orbit coupling. The plasma frequency is Drude's, unscreened. All electrons are taken to have one mean free path λ, which isn't calculated. Correlations that make electrons heavier are left out.", "These are the figures of the magnetic order that is given, and can change much with that order."], "caution": "Some of these results are doubtful; see the notes after them.", "values": {"plasma_frequency_eV": 0.65, "rms_fermi_velocity_1e5_m_per_s": 1.68, "resistivity_times_mean_free_path_1e-16_ohm_m2": 220, "lowest_plasma_frequency_eV": 0.48, "highest_plasma_frequency_eV": 0.79, "resistivity_times_mean_free_path_along_best_axis_1e-16_ohm_m2": 153, "resistivity_times_mean_free_path_along_worst_axis_1e-16_ohm_m2": 343}, "structure": {"cell": {"a": 4.603, "b": 11.262, "c": 11.482}, "sites": [["Sr", "2a", 0, 0, 0], ["Sr", "4e", 0.5, 0.2479, 0.0766], ["La", "2a", 0, 0, 0.6544], ["La", "4d", 0, 0.174, 0.328], ["Si", "2b", 0.5, 0, 0.2275], ["Si", "2b", 0.5, 0, 0.437], ["Si", "4e", 0.5, 0.1085, 0.8198]], "relaxed_in": "r²SCAN", "starting_structure": "a calculated one from the Alexandria database"}, "ground_state": {"method": "r²SCAN", "program": "dft", "energy_above_hull_meV_per_atom": 36, "magnetic_order": "antiferromagnetic"}, "notes_on_the_results": {"notes": ["The plasma frequency is 0.79 eV along a, 0.62 along b and 0.48 along c, with a root mean square of 0.65. On their own k-mesh, these sums have 0.17 states per eV and atom at the Fermi level.", "The resistivity times λ is 153 × 10⁻¹⁶ Ω m² along a, 239 along b and 343 along c, with a harmonic mean of 220.", "In this method it has few carriers, whose number rests on a slight overlap of the bands, so these figures are only rough.", "The remaining notes are on the crystal's structure and ground state.", "Only some starts reach its moments, and DFT often gives such a metal moments that the real one lacks, so this one's may not be real."]}, "run_times": {"this_property": ["r²SCAN single point with band energies, 10 runs (20 atoms, 144 k-points, spin-polarised): from 77 s (bands at 32 k-points) to 4.0 min (bands at 567 k-points) on 16 vCPUs (AMD EPYC), summing to 29 min.", "BoltzTraP2, band interpolation and Boltzmann transport, 5 runs (20 atoms): from 4 s (18 bands, 32 irreducible k-points) to 12 s (20 bands, 1,134 irreducible k-points) on 4 vCPUs (AMD EPYC), summing to 30 s.", "Together these used 7.7 vCPU-hours."]}}